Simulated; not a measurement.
{"material": "amorphous Si₃₈Hf₃₆La₂₆ oxide", "nominal_atomic_percent": {"Hf": 12.54, "La": 9.06, "O": 65.16, "Si": 13.24}, "how_its_cells_were_made": "The learned potential PET-MAD-S 1.6 cooled 6 melts of about 100 atoms (starting temperature 4200 to 4500 K) at 93 to 98 K/ps, with its pressure corrected to DFT's, to 45% of their starting temperature, and then to 300 K in a few ps. VASP, in r²SCAN+rVV10 without spin, then relaxed each glass's atoms and volume at 0 K. Springs kept the hot anions from pairing. So fast a quench leaves more disorder than a real glass has, and the composition may really crystallise or unmix.", "cell": "Number 3 of 6. One cell's values scatter about the glass's.", "atoms_in_the_cell": {"Hf": 13, "La": 10, "O": 67, "Si": 13}, "structure": {"method": "A learned potential's quench, last relaxed in r²SCAN+rVV10 by our DFT code.", "cubic_cell_side_angstrom": 11.284, "positions_angstrom": {"Hf": [[9.31, 1.92, 5.08], [2.85, 10.89, 9.56], [9.4, 5.37, 6.61], [6.59, 0.57, 5.26], [7.96, 8.3, 10.3], [3.25, 10.33, 6.32], [8.54, 0.7, 10.56], [4.87, 2.65, 10.69], [1.1, 0.81, 4.26], [4.44, 8.15, 9.54], [1.71, 10.31, 1.19], [7.64, 3.07, 8.09], [3.97, 1.25, 3.08]], "La": [[3.92, 6.69, 5.73], [5.62, 10.65, 0.67], [9.88, 6.24, 1.36], [2.36, 4.46, 2.43], [4.3, 2.32, 7.15], [7.29, 2.67, 1.87], [8.99, 9.14, 5.35], [5.67, 6.65, 1.7], [0.58, 7.17, 8.77], [11.26, 1.5, 8.03]], "O": [[7.85, 6.28, 11.23], [3.41, 11.02, 1.88], [10.58, 2.06, 3.34], [8.41, 6.66, 5.29], [5.27, 2.3, 4.4], [4.66, 4.38, 5.85], [5.88, 2.8, 8.89], [4.99, 0.11, 6.48], [1.87, 8.37, 1.31], [2.23, 2.26, 3.27], [5.87, 6.79, 4.35], [1.24, 10.22, 5.38], [3.77, 9.64, 10.84], [5.58, 8.84, 2.49], [8.16, 4.06, 9.85], [6.01, 5.7, 9.53], [4.73, 4.53, 3.12], [10.35, 11.16, 9.67], [7.01, 4.41, 4.48], [8.86, 1.69, 8.81], [2.18, 8.25, 6.65], [1.62, 0.79, 11.05], [9.32, 3.34, 6.58], [0.47, 7.81, 4.56], [10.09, 5.89, 8.26], [3.02, 0.59, 4.92], [11.1, 1.25, 5.75], [7.79, 1.63, 3.85], [0.73, 6.35, 0.07], [11.02, 5.47, 5.52], [6.81, 1.56, 11.03], [1.15, 9.66, 10.22], [5.08, 1.85, 1.5], [9.55, 1.72, 0.76], [0.79, 10.97, 2.74], [9.5, 9.57, 3.23], [5.42, 11.13, 3.59], [7.61, 7.56, 8.45], [2.81, 7.28, 10.16], [4.26, 0.87, 10.04], [7.63, 10.23, 10.12], [0.25, 5.71, 2.91], [5.94, 8.21, 10.87], [10.59, 10.07, 0.75], [2.17, 0.19, 7.76], [10.86, 8.67, 6.85], [5.16, 7.11, 7.72], [6.11, 4.28, 0.34], [8.08, 10.97, 1.33], [7.31, 5.16, 7.33], [9.45, 3.96, 1.9], [3.31, 6.22, 1.18], [2.2, 5.76, 4.52], [6.83, 2.13, 6.51], [3.87, 9.58, 8.27], [8.64, 8.42, 1.01], [4.17, 9.07, 4.87], [1.85, 2.89, 7.41], [7.81, 6.17, 2.73], [2.99, 3.04, 0.42], [1.85, 5.38, 8.33], [3.59, 3.55, 9.23], [1.06, 3.1, 9.82], [10.04, 8.5, 9.95], [6.75, 9.64, 4.95], [0.56, 2.94, 1.13], [8.59, 0.2, 5.81]], "Si": [[6.56, 6.37, 8.14], [5.4, 3.94, 4.48], [1.59, 2.42, 11.24], [7.3, 6.05, 4.25], [2.15, 7.06, 0.39], [10.83, 9.83, 10.41], [0.84, 8.73, 5.86], [9.16, 9.82, 1.69], [2.09, 3.86, 8.69], [7.11, 5.01, 10.54], [10.37, 2.64, 1.8], [0.64, 6.18, 4.4], [5.46, 9.5, 3.96]]}}, "density": {"method": "The volume that VASP's r²SCAN+rVV10 gave after the learned potential's quench.", "known_error": "It was 4% from the measured density (root mean square) in 45 oxide glasses and dense films.", "g_per_cm3": 5.95}, "thermal_conductivity": {"method": "Calculated by the harmonic theory of Allen and Feldman, in r²SCAN+rVV10 without spin, by our plane-wave PAW DFT code. That relaxed the cell's atoms again at its volume, to 0.003 eV/Å, and found its force constants by perturbation theory, at 500 eV and Γ. They were interpolated to 4×4×4 wavevectors, with the long-ranged forces of the Born charges. A mode's diffusivity sums its couplings to the others by the heat flux, and we gave that sum's delta function a Gaussian's standard deviation of 1.1 meV, which is four spacings of the lower half of the modes. The modes have Bose–Einstein statistics, and the structure is frozen at every temperature. Anharmonicity, the long free paths of sound waves, any electrons' heat and a film's interfaces are left out.", "known_error": "It usually reads low, and it failed its check on films. For about 55 bulk oxide glasses at room temperature, it gave a median 0.8 of the measured value, and 0.65 to 1.1 for eight in ten. About a quarter of those were measured as diffusivities, which we multiplied by our own heat capacities. For 19 oxide and nitride films the median was 0.8 too, but that range was 0.5 to 1.6, and it predicted the changes between one laboratory's films no better than assuming none. In–Zn and In–Ga–Zn oxides read 0.45 to 0.75, and no oxide of Hf or Zr could be checked. Other temperatures are nearly unchecked, and the cold values can be much lower still, as Si₃N₄'s was at 100 K.", "at_300_k_w_per_m_k": 0.618, "along_x_y_and_z_at_300_k_w_per_m_k": [0.664, 0.599, 0.591], "by_temperature_w_per_m_k": {"100 K": 0.345, "150 K": 0.451, "200 K": 0.525, "250 K": 0.579, "300 K": 0.618, "400 K": 0.67, "500 K": 0.701, "600 K": 0.72}}, "dielectric_response": {"method": "Perturbation theory in r²SCAN+rVV10 by our DFT code, on a shifted 2×2×2 mesh, with the ions' part from the harmonic modes at Γ. One soft mode can dominate that part in a cell.", "known_error": "These weren't themselves checked against measurements. In 356 oxide cells both constants were a median 2% above those of a method in VASP, whose static constant erred by about 25% against measured oxides. That one was 1.6 to 1.8 times too high for five of nine films with much La or Zr, and only 0.4 to 0.6 of the four highest measured constants, those of Nb₂O₅, SrTa₂O₆, LaLuO₃ and a bismuth borate.", "electronic_dielectric_constant": 3.46, "static_dielectric_constant": 14.8, "mean_born_charges_e": {"Hf": 4.73, "La": 4.15, "O": -2.18, "Si": 3.3}}, "run_times": ["r²SCAN+rVV10 relaxation, perturbation theory with a field and Allen–Feldman sums in our DFT code (103 atoms): 713 s on 16 vCPUs (AMD EPYC)."]}